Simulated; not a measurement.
{"formula": "YZr2Zn", "space_group": "Immm", "property": "orbital make-up of the electronic states", "method": {"name": "r²SCAN, with Löwdin's projections of the states", "program": "our DFT code", "known_error": "In our tests on 61 crystals, our DFT code and VASP agreed within 0.05 eV on a centre and 1 point on a share nine times in ten, but another choice of orbitals often changes a share by 10 to 60% of itself, and typically moves a centre by 0.1 eV, or by 0.3 for an early metal's d and 0.7 for a metal's p."}, "notes": ["Our DFT code projects the states on free atoms' orbitals, made orthogonal by Löwdin's method, and our own script averages over energy, so counts and shares are approximate.", "A shell's centre is the mean energy of the middle 80% of its filled states, over all its element's atoms, and its marks are the means around their 10% and 90% points. Its count includes its share of the bonds, so a formally empty shell has one too.", "In our tests against measurement (in arXiv:1505.05245 and arXiv:2007.11150), r²SCAN put the d states of Zn and Cd 1.6 to 3.2 eV too high.", "Energies are from the Fermi level, and states are counted down to −17 eV. A shell may have gaps between its marks, so its centre is a mean and needn't be a level. Weight in a distant band can pull a mark far out, and the centre too.", "Densities of states are of both spins, and are converged to about 5%, except beside narrow peaks and in dips. Those at the Fermi level are averaged over about 0.1 eV, so beside a steep edge they take in its tail.", "The rest of the states lies in shells that aren't named, such as most elements' outer s, or in no orbital, as between the atoms. Most metals' empty p shells aren't projected on, so their neighbours' counts and shares take in part of that weight.", "The d shell of Y is wide enough to take in part of the neighbours' states, so its weight in the filled states and at the Fermi level can be too high."], "structure": {"cell": {"a": 3.392, "b": 5.021, "c": 10.812}, "sites": [["Y", "2a", 0, 0, 0], ["Zr", "4j", 0.5, 0, 0.2861], ["Zn", "2c", 0.5, 0.5, 0]], "relaxed_in": "r²SCAN", "starting_structure": "a calculated one from the Alexandria database"}, "values": {"filled_shells": {"Y 4d": {"electrons_per_atom": 2.3, "centre_eV": -1.63, "lower_mark_eV": -4.1, "upper_mark_eV": -0.3}, "Zr 4d": {"electrons_per_atom": 3.2, "centre_eV": -1.39, "lower_mark_eV": -3.0, "upper_mark_eV": -0.4}, "Zn 3d": {"electrons_per_atom": 9.9, "centre_eV": -7.39, "lower_mark_eV": -7.5, "upper_mark_eV": -7.3}}, "states_at_the_fermi_level_per_eV_per_atom": 0.72, "mean_states_per_eV_per_atom_in_ranges_from_the_fermi_level": {"−1.5 to 0 eV": 0.98, "−0.3 to 0 eV": 0.73, "0 to 0.3 eV": 0.69, "0 to 1.5 eV": 1.18}, "shares_at_the_fermi_level_percent": {"Zr 4d": 55, "Y 4d": 26, "the rest": 18}, "states_at_the_fermi_level_per_eV_per_atom_of_its_element": {"Y 4d": 0.75, "Zr 4d": 0.8, "Zn 3d": 0.011}}, "ground_state": {"method": "r²SCAN", "program": "our DFT code", "energy_above_hull_meV_per_atom": 67, "magnetic_order": "none"}, "notes_on_the_results": {"notes": ["Within 1.5 eV of the Fermi level the density of states, per eV and atom and averaged over about 0.1 eV, is highest (1.57) at +1.45 eV. Within 1.5 eV of the Fermi level it is lowest (0.67) at +0.10 eV."]}, "run_times": {"this_property": ["Our DFT code, r²SCAN single point with density of states (4 atoms, 11×11×11 k-mesh, 20×20×20 k-mesh for the density of states): 20 s on 16 vCPUs (AMD EPYC)."]}}